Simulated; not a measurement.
{"formula": "Ba3La2(CO3)5F2", "space_group": "C2/m", "property": "lattice thermal conductivity", "of": {"temperature_K": 300}, "method": {"name": "the phonons' Boltzmann equation with three-phonon, four-phonon and isotope scattering, and wave-like tunnelling between branches, on forces from r²SCAN", "program": "The DFT code, and phono3py 4.13, with our own scripts for the force constants, the four-phonon rates and the isotopes' scattering", "known_error": "In our test of r²SCAN near 300 K on 7 crystals with such strongly damped phonons, it was typically a factor of 1.4 from the measured value, and mostly too low. Our first tests had four-phonon rates from the quartic constants alone. With this record's method, on r²SCAN's or r²SCAN+rVV10's forces from the DFT code, 68 crystals' conductivities near 300 K lay a median of 12% above their measured values, and missed them by a factor of 1.3 on average. Most of those have no molecular ion."}, "notes": ["The conductivity is a mean over directions, for the perfect lattice as it is at 0 K, whether or not that survives to this temperature.", "The force constants were fitted to the forces in 70 randomly displaced supercells, with Born charges found by perturbation theory with r²SCAN.", "The strongest bonds set the cubic forces' share, which says little of a loosely held atom.", "The carriers' medians are weighted by the heat that each mode carries, and that of the free path needn't be the product of the other two. These medians follow whichever modes still carry the heat, so more scattering can raise them.", "Branches are counted from the lowest at each wavevector.", "The phonons' mesh has 126 wavevectors, and a listed mode's share of the heat is that of all its equivalent wavevectors together. The modes nearest Γ also stand for the longer waves that the mesh misses, so their shares, and those of the lowest frequencies, depend on the mesh.", "Tunnelling between branches is in the conductivity, and is left out of the shares of the heat and of the medians.", "An element's sites are numbered in the order in which the structure lists them.", "Wavevectors q are in the reciprocal axes of the conventional cell.", "The remaining notes are on the crystal's structure and ground state.", "The gap in r²SCAN is typically 20 to 30% too narrow, by our tests."], "caution": "Some of these results are doubtful; see the notes after them.", "structure": {"cell": {"a": 21.49, "b": 5.106, "c": 13.275, "beta": 94.81}, "sites": [["Ba", "2a", 0, 0, 0], ["Ba", "2d", 0, 0.5, 0.5], ["Ba", "4i", 0.1862, 0, 0.5954], ["Ba", "4i", 0.3075, 0, 0.8995], ["La", "4i", 0.1001, 0, 0.3155], ["La", "4i", 0.3948, 0, 0.2121], ["C", "4i", 0.0414, 0, 0.6996], ["C", "4i", 0.1503, 0, 0.9612], ["C", "4i", 0.254, 0, 0.2244], ["C", "4i", 0.3391, 0, 0.5969], ["C", "4i", 0.4516, 0, 0.8545], ["O", "4i", 0.0993, 0, 0.7336], ["O", "4i", 0.1943, 0, 0.2194], ["O", "4i", 0.2058, 0, 0.0036], ["O", "4i", 0.3974, 0, 0.6305], ["O", "4i", 0.4905, 0, 0.1131], ["O", "8j", 0.0125, 0.2182, 0.6858], ["O", "8j", 0.0779, 0.2817, 0.1584], ["O", "8j", 0.1211, 0.2178, 0.9426], ["O", "8j", 0.1895, 0.2808, 0.4167], ["O", "8j", 0.2153, 0.2832, 0.7754], ["F", "4i", 0.073, 0, 0.4861], ["F", "4i", 0.3747, 0, 0.388]], "relaxed_in": "r²SCAN", "starting_structure": "a measured one from the Crystallography Open Database"}, "values": {"conductivity_W_per_m_K": 1.1, "conductivity_by_axis_W_per_m_K": null, "isotopically_pure_conductivity_W_per_m_K": 1.1, "conductivity_in_100_nm_grains_W_per_m_K": 0.95, "frequency_below_which_heat_is_carried_in_100_nm_grains_cm-1": {"50%": 44, "90%": 177}, "percent_of_heat_by_the_lowest_three_branches_in_100_nm_grains": 59, "lattice_thermal_diffusivity_mm2_per_s": 0.51, "isochoric_heat_capacity_MJ_per_m3_K": 2.08, "heat_carriers": {"median_free_path_nm": 13, "median_speed_km_per_s": 2.3, "median_lifetime_ps": 4.9, "percent_of_heat_capacity_that_carries_half_the_heat": 0.45}, "frequency_below_which_heat_is_carried_cm-1": {"50%": 39, "90%": 154}, "percent_of_heat_by_frequency_cm-1": {"0 to 25": 14, "25 to 50": 50, "50 to 75": 14, "75 to 100": 7, "100 to 125": 3, "125 to 150": 2, "150 to 175": 2, "175 to 200": 2, "200 to 225": 2, "225 to 250": 1, "over 250": 4}, "percent_of_heat_by_branch": {"1": 25, "2": 24, "3": 16, "4": 3, "5": 1, "6": 4, "7 to 162": 27}, "modes_that_carry_the_most_heat": [{"branch": 3, "at": "q = (1/3, 0, 0)", "equivalent_wavevectors": 2, "frequency_cm-1": 29, "speed_km_per_s": 5.5, "lifetime_ps": 18, "percent_of_heat": 7.6}, {"branch": 1, "at": "q = (1/3, 0, 0)", "equivalent_wavevectors": 2, "frequency_cm-1": 12, "speed_km_per_s": 2.4, "lifetime_ps": 39, "percent_of_heat": 3.2}, {"branch": 1, "at": "q = (1/3, 1/7, 0)", "equivalent_wavevectors": 4, "frequency_cm-1": 26, "speed_km_per_s": 2.5, "lifetime_ps": 9.1, "percent_of_heat": 2.9}, {"branch": 2, "at": "q = (1/3, 1/7, 0)", "equivalent_wavevectors": 4, "frequency_cm-1": 32, "speed_km_per_s": 2.9, "lifetime_ps": 6.6, "percent_of_heat": 2.8}, {"branch": 1, "at": "q = (0, 0, 1/3)", "equivalent_wavevectors": 2, "frequency_cm-1": 20, "speed_km_per_s": 2.3, "lifetime_ps": 17, "percent_of_heat": 2.7}, {"branch": 2, "at": "q = (1/3, 0, −1/3)", "equivalent_wavevectors": 2, "frequency_cm-1": 26, "speed_km_per_s": 2.7, "lifetime_ps": 14, "percent_of_heat": 2.6}, {"branch": 2, "at": "q = (0, 0, 1/3)", "equivalent_wavevectors": 2, "frequency_cm-1": 22, "speed_km_per_s": 2.8, "lifetime_ps": 11, "percent_of_heat": 2.6}, {"branch": 2, "at": "q = (0, 1/7, 0)", "equivalent_wavevectors": 2, "frequency_cm-1": 28, "speed_km_per_s": 2.9, "lifetime_ps": 8.5, "percent_of_heat": 2.3}], "heat_capacity_weighted_anharmonic_linewidth_percent_of_frequency": 4.4, "cubic_forces_at_classical_thermal_displacements_percent_of_harmonic": 14, "four_phonon_percent_of_heat_carrying_phonons_scattering": 12, "tunnelling_percent_of_conductivity": 40}, "ground_state": {"method": "r²SCAN", "program": "dft", "energy_above_hull_meV_per_atom": 0, "magnetic_order": "none"}, "notes_on_the_results": {"notes": ["The isotopes' scattering is by Tamura's formula, with each atom's density of modes from our own sum over 6,172 wavevectors, in place of phono3py's widths.", "The four-phonon rates are our own sum of the golden rule. Beside the quartic constants, their amplitude has the cubic ones in second order, which cancel much of the quartic term where stiff bonds swing.", "Resonances, which the three-phonon rates already count, are subtracted from the four-phonon ones, and a rate that then falls below zero is set to zero.", "The values by direction aren't settled, since the mesh of phonons is too coarse for them.", "The conductivity would be 11% higher without four-phonon scattering, and unchanged in the relaxation-time approximation.", "Our own correction for the longest sound waves, which phono3py's mesh samples poorly, gives 9% of the conductivity.", "The grains' walls are taken to scatter every phonon. The conductivity in grains includes 0.42 W/(m K) of tunnelling, which was calculated again with the walls' scattering added to the modes' widths.", "Tunnelling isn't calculated again for the mean values without four-phonon scattering and with one isotope of each element, but is held at 0.42 W/(m K).", "By the fitted force constants, the lowest optical mode at Γ is 49 cm⁻¹, moving the atoms mostly along b, with 87% of its kinetic energy on Ba (79% on Ba2); and the lowest mode of the waves that double the cell, at q = (0, 0, 1/2), is 29 cm⁻¹, moving the atoms mostly along a, with 41% of its kinetic energy on Ba (23% on Ba3 and 15% on Ba2), 29% on La (17% on La1 and 12% on La2) and 20% on O. Under 40 cm⁻¹ the fit can be off by tens of cm⁻¹, and can hide a weak instability. A mode can be low because its atoms are heavy, so these shares needn't show which atom is held most loosely.", "At 300 K its phonons are strongly damped. Heat then also shifts their frequencies, which is left out, and can change the value by a third or more.", "A separate calculation of its harmonic spectrum, by frozen waves, found no imaginary mode at its own wavevectors."]}, "run_times": {"this_property": ["Drawing of randomly displaced supercells: 9 s on 4 vCPUs (AMD EPYC).", "r²SCAN single point, 74 runs: from 8 s (162 atoms, 1 k-point) to 1.8 min (270 atoms, 2 k-points) on 16 vCPUs, summing to 50 min.", "r²SCAN DFPT permittivity and Born charges with their ground state (54 atoms, 25 k-points, further k-points of its own for the field's response): 51 s on 16 vCPUs (Intel Xeon).", "phono3py and our own script, phonon Boltzmann transport with three-phonon scattering and randomly sampled four-phonon processes, after a fit of force constants to given forces (54 atoms, 126 three-phonon q-points): 54 min on 16 vCPUs (AMD EPYC).", "Together these used 28 vCPU-hours."]}}